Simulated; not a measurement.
{"film": "amorphous In–Ga oxide (In:Ga = 3:1)", "defect": "a proton", "series": "Protons in whole cells of amorphous In–Ga–Zn oxides, from film to film", "method": "Plane-wave PAW DFT in our DFT code, at the one k-point (¼, ¼, ¼) and at the film's own fixed lattice. r²SCAN found the structures, with the middle of a smooth cutoff at 330 eV in the searches and then at 540 eV. HSE06, DD-PBE0 and HISS are single points at those structures, at 510 eV. DD-PBE0 has 1/ε∞ = 0.255 of exact exchange, by the film's calculated ε∞, and HISS is a double range-separated hybrid. An even number of electrons was relaxed without spin, and then tested for a lower magnetic state in r²SCAN, but not in the hybrids. \"HSE06, relaxed\" has each structure converged again in HSE06. The search alone was at the k-point (½, ½, ½). A site is named by the metals about its O in the perfect film. The proton was relaxed from three starts on every O, and from more on the lower ones, with no anneal of the film. The hydride was relaxed in holes throughout the cell, and again about the lowest. A minimum or a hop wasn't kept if its atoms that move over 0.5 Å are 20 or more, and form a chain across the cell, and so join their own images. A glass can relax for good when it's disturbed. So at low or limiting minima the defect was undone and the film relaxed, and any gain of over 0.05 eV was added back there, and at each minimum that is nearer to that film than to the first. That test can miss a gain, so a low site may still owe some of its depth to one. It can also find a gain that a form hadn't taken, which puts that form too high. At −1, H was also searched throughout the cell as a hydroxyl beside two electrons that metals trap, mostly by drawing two metals together as the O between them made way. That search was at (¼, ¼, ¼), and passed over any form whose undoing left the glass itself lower. Each such form has its own correction for images. It had no hops, so how fast it arises is unknown. Hops between those minima were then tried in rounds, the likeliest to carry the flow first, by nudged elastic bands or from guessed saddles, and each saddle was converged and relaxed down both sides. It gets the lesser of their gains, and lies no lower than either. A converged elastic band also joins its own ends, at its top, and a low one that failed to was run longer, with twice the images. A band can step over a narrow saddle or a gain, or pass through a minimum or a hop that spans the cell, and so may join its ends too low. The search paired only minima whose O lie within 3.5 Å in the perfect film, and tried at most two hops between two O. But the film can shift two O together, so a last stage also allowed pairs whose O lie further apart, and any hop that was guessed to be low. It tried those that were likely to lower the way across, in up to six rounds. The long-range barrier is the top of the lowest way that was found from a site to its own periodic image, over the cell's lowest site, without the zero-point energy. The diffusivity D is that of one defect in equilibrium on the whole periodic network, as the mean of three axes. The search aims at the lowest way in any direction, so D is often that of one channel, which repeats from cell to cell. Rates are from harmonic transition-state theory with quantum modes and no thermal expansion, times Skodje and Truhlar's tunnelling factor for a parabolic barrier. A prefactor is one saddle's rate divided by exp(−barrier/kT), so it includes the zero-point energy, which the barrier leaves out. Every method's rate has r²SCAN's prefactor, in which any other mode within 15 cm⁻¹ of zero counts as 15. The modes are the whole cell's, at the search's settings. A site's share of the time includes its vibrations' free energy, and a rate from the lowest site counts only for that site's share. Only the sites and saddles that matter most were converged at 540 eV, and have their own hybrids and modes. The rest keep the search's energies, moved as those moved on average, though a hybrid can reorder them by a few tenths of an eV. A linear fit of ours, of the hybrids' energies to interatomic distances, then picked any further minima of charge +1 that a hybrid might put under the lowest, and up to three of those were converged too. One was passed over if it lay in another relaxed film, or if its own or a neighbour's undoing showed a gain in r²SCAN, or by that fit one of over half its depth in a hybrid. No value is the fit's. It also picked saddles to converge, where their assumed heights made a hybrid's way across seem too low or too high. A step's free energy is never taken as lower than that of either end. Where unconverged minima more than halved D in that way, the weightiest were converged too. A missed hop would make D too low, and a missed deeper site too high. A real film also has rarer and deeper sites than one cell, and other defects that trap, so fewer defects should move more slowly there. A formation energy has the Fermi level at the same method's conduction edge, with the atoms at rest, counts O from ½O₂ and H from ½H₂, and has Kumagai and Oba's correction for a charge's images, as the mean over the cell's converged structures at that charge. The level is the Fermi level at which the lowest forms that were found at the two charges tie, wherever they lie in the cell. It's counted from that edge, so one in the gap is negative. D at the edge is for the Fermi level at the conduction edge, if the proton freely becomes the cell's lowest hydride or, where that was searched, its lowest hydroxyl beside two trapped electrons, which are assumed not to move. It counts H's own three modes in each. A hydride can in fact hop, which may raise it by several decades where the (+1/−1) level is in the gap, while a lower form at −1 would lower it. In, Ga and Zn count as bonded to O within 2.65, 2.35 and 2.5 Å, and to H within 2.45, 2.2 and 2.25. A bond to O is broken or made if it passes that by 0.15 Å on both sides.", "film's_making": "The film is modelled by 8 cubic, periodic and stoichiometric cells of 180 atoms, with no surface and no hydrogen of their own. A learned potential cooled each from a melt, at 10 K/ps from 1,900 to 700 K, at no pressure. r²SCAN relaxed the cells to zero pressure, though a cube keeps a shear stress of about 1 GPa, and aged them: it put a vacancy (neutral, and +2) or a proton at each O, or a hydride beside each metal atom, relaxed, undid that and relaxed again, and kept any form that was over 0.04 eV lower with no O–O or metal–metal bond. A wider search can still find lower ones. A sputtered or ALD film isn't made so, and its structure may differ.", "known_errors": "In six cells of different compositions, r²SCAN's search went on with more starts at every O and about 70% more hops, but within its limits on which minima it pairs. That moved the barrier by at most 0.04 eV (3%), and D at 300 °C by at most 0.4 of a decade. An anneal by a learned potential, of 32 ps at up to 900 K, then led to a deeper site in two, by 0.12 and 0.18 eV (9 and 15% of the barrier, and about a decade in D), or in all six, by up to 0.5, if changes that span the cell count. In 14 cells the lowest site and the two weightiest saddles were converged again in a cell eight times as large, in r²SCAN at the lower cutoff and with no new search. The heights of 27 saddles moved by 0.12 eV (root mean square; 9% of the mean barrier), and by up to 0.3, while 1 didn't converge. None of those cells was of lowered density. Some of a site's depth in a hybrid may be a gain of the film's that r²SCAN lacks. The remaining tests were of single hops in such films. At the full cutoff and with opposite finite differences, 12 hops' r²SCAN prefactors moved by 0.08 of a decade (root mean square; 20%), but the harmonic approximation itself wasn't tested. At the same structures, 31 r²SCAN barriers differed in VASP by 0.05 eV (root mean square; 6%). Against the RPA at the same structures, 36 barriers of defects with H were on average 12% lower in r²SCAN, and 7 to 8% in HSE06 and DD-PBE0, while HISS's scattered by 12%. For 24 of bare vacancies, the root mean square difference was 5% in HSE06 and DD-PBE0, 10% in r²SCAN and 14% in HISS.", "lab_check": "For H⁺ in crystalline In₂O₃, HSE06's diffusivity at 450 °C was 6 times the measured one, within our bar of 30 times, but its activation energy was 44% (0.21 eV) too high, which misses our bar of 25%. In amorphous InGaZnO₄, HSE06's diffusivity (a geometric mean of eight cells) was off from four measured ones by a factor of 12 (from the logarithms' root mean square), within the bar of 30, being about 12 times too low at 100 °C and 19 times too high at 400. Its activation energy was 54% (0.44 eV) over the slope through those four, which misses the bar of 25%, and the other methods' were 46 to 68% over. The search was widened after the first comparison, in which HSE06 had a factor of 14 and 61%. The four are from one study, by way of a later paper's figure, of films rich in H whose ratio we took to be 1:1:1, and don't lie on one line: deuterium's slope up to 200 °C is 0.89 eV, and H's from 300 °C is 1.29. In crystalline ZnO, where we set no bar as measured slopes disagree, HSE06's diffusivity at 300 °C was about 85 times two measured ones, which traps may lower. Models of films' anneals and transistors' drift that were built on like calculations have missed their tests against measurements.", "cell": {"name": "cell 1", "atoms": "In54 Ga18 O108", "side_Å": 13.27, "film's_density_g/cm³": 6.51, "defects_per_cm³": "4e+20"}, "search": "480 relaxations and 406 tried hops (9 of them in the last stage) gave 323 minima and 321 saddles that were kept. Of those, 6 sites and 11 tops were converged at 540 eV and kept, which in r²SCAN at 300 °C have 100% of the defect's time and 77% of the resistance. The main ones are given.", "lowest_sites": [{"site": "O 113 (In4)", "hydrogen": [{"nearest_O_Å": 1.006, "next_O_Å": 1.54, "between_those_O_Å": 2.55, "nearest_O's_metals": "In at 2.15 Å (6 O), In at 2.20 Å (6 O), In at 2.23 Å (6 O)", "Bader_charge_e": 0.64}], "film's_change": {"furthest_move": "In by 1.14 Å", "move_over_0.5_Å": "1 In and 2 O", "bonds_broken": "4 In–O", "bonds_made": "5 In–O"}, "over_the_lowest_eV": {"r²SCAN": 0.0, "HSE06": 0.06, "DD-PBE0": 0.07, "HISS": 0.19, "HSE06, relaxed": 0.08}, "share_of_the_defect's_time_in_r²SCAN": {"100 °C": "56%", "400 °C": "44%"}}, {"site": "O 175 (In2Ga)", "hydrogen": [{"nearest_O_Å": 1.003, "next_O_Å": 1.6, "between_those_O_Å": 2.54, "nearest_O's_metals": "Ga at 1.86 Å (4 O), In at 2.17 Å (6 O)", "Bader_charge_e": 0.65}], "film's_change": {"furthest_move": "In by 1.30 Å", "move_over_0.5_Å": "3 In and 2 O", "bonds_broken": "6 In–O", "bonds_made": "7 In–O"}, "over_the_lowest_eV": {"r²SCAN": 0.04, "HSE06": 0.16, "DD-PBE0": 0.17, "HISS": 0.37, "HSE06, relaxed": 0.18}, "share_of_the_defect's_time_in_r²SCAN": {"100 °C": "42%", "400 °C": "47%"}}, {"site": "O 136 (In4)", "hydrogen": [{"nearest_O_Å": 0.969, "next_O_Å": 2.39, "between_those_O_Å": 3.02, "nearest_O's_metals": "In at 2.19 Å (6 O), In at 2.24 Å (6 O), In at 2.37 Å (5 O)", "Bader_charge_e": 0.59}], "film's_change": {"furthest_move": "In by 1.42 Å", "move_over_0.5_Å": "2 In", "bonds_broken": "2 In–O", "bonds_made": "3 In–O"}, "over_the_lowest_eV": {"r²SCAN": 0.06, "HSE06": 0.0, "DD-PBE0": 0.0, "HISS": 0.0, "HSE06, relaxed": 0.0}, "share_of_the_defect's_time_in_r²SCAN": {"100 °C": "1%", "400 °C": "5%"}}], "lowest_way_across_in_r²SCAN": {"steps": 18, "sites": "O 95 (In3Ga), O 172 (In3), O 136 (In4), O 163 (In2Ga), O 176 (In3), O 124 (In3Ga), O 110 (In4), O 111 (In3Ga), O 142 (InGa2), O 141 (In3), O 93 (In4), O 104 (In2Ga), O 95 (In3Ga)"}, "limiting_steps": [{"step": "the proton turns on its O", "top": "a saddle", "sites": ["In2Ga"], "H_moves_Å": 1.88, "film's_change": {"furthest_move": "O by 0.89 Å", "move_over_0.5_Å": "2 O"}, "hydrogen": [{"nearest_O_Å": 0.975, "next_O_Å": 2.07, "between_those_O_Å": 2.92, "nearest_O's_metals": "Ga at 1.89 Å (4 O), In at 2.19 Å (5 O)", "Bader_charge_e": 0.59}], "atoms_within_3.5_Å_of_the_moving_H_xyz": "H 0.00 0.00 0.00; O 0.68 -0.68 0.16; O -2.02 0.44 0.20; O 0.63 1.99 0.02; In -0.79 1.53 1.52; Ga -0.08 -1.98 1.30; In 0.68 -1.77 -1.74; In 1.87 1.38 -1.48; O -1.34 -1.22 2.39; O -0.33 -3.05 -0.17; O 0.99 -0.08 -2.92; O 0.74 1.61 2.93", "imaginary_wavenumber_cm⁻¹": 328, "over_the_lowest_site_eV": {"r²SCAN": 1.29, "HSE06": 1.27, "DD-PBE0": 1.27, "HISS": 1.37, "HSE06, relaxed": 1.28}, "prefactor_from_r²SCAN's_lowest_site_THz": {"100 °C": 3.7, "200 °C": 4.5, "300 °C": 5.1, "400 °C": 5.6}, "share_of_the_network's_resistance_in_r²SCAN": {"100 °C": "33%", "400 °C": "18%"}}, {"step": "the proton turns on its O", "top": "a saddle", "sites": ["In3Ga"], "H_moves_Å": 2.18, "film's_change": {"furthest_move": "In by 0.87 Å", "move_over_0.5_Å": "1 In and 2 O", "bonds_broken": "1 In–O", "bonds_made": "1 In–O"}, "hydrogen": [{"nearest_O_Å": 0.98, "next_O_Å": 1.98, "between_those_O_Å": 2.92, "nearest_O's_metals": "In at 2.10 Å (4 O), In at 2.16 Å (6 O)", "Bader_charge_e": 0.56}], "atoms_within_3.5_Å_of_the_moving_H_xyz": "H 0.00 0.00 0.00; O 0.17 -0.62 0.74; O 0.32 1.40 -1.36; In 1.08 -1.98 -0.57; In -1.38 1.88 -0.29; In 1.47 0.77 1.75; O 0.01 2.20 1.33; O 2.77 0.12 0.19; O -2.09 0.39 -1.84; O -2.14 -1.82 0.47; O 0.71 -1.44 -2.46; Ga -1.56 -1.48 2.13; In -0.29 0.34 -3.12", "imaginary_wavenumber_cm⁻¹": 136, "over_the_lowest_site_eV": {"r²SCAN": 1.29, "HSE06": 1.2, "DD-PBE0": 1.21, "HISS": 1.2, "HSE06, relaxed": 1.2}, "prefactor_from_r²SCAN's_lowest_site_THz": {"100 °C": 3.6, "200 °C": 5.2, "300 °C": 6.5, "400 °C": 7.5}, "share_of_the_network's_resistance_in_r²SCAN": {"100 °C": "32%", "400 °C": "16%"}, "sets_the_barrier_in": ["r²SCAN"]}, {"step": "the proton moves to another O", "top": "a saddle", "sites": ["In4", "In4"], "H_moves_Å": 1.54, "film's_change": {"furthest_move": "O by 1.19 Å", "move_over_0.5_Å": "3 O and 1 In", "bonds_broken": "5 In–O", "bonds_made": "5 In–O"}, "hydrogen": [{"nearest_O_Å": 1.218, "next_O_Å": 1.26, "between_those_O_Å": 2.48, "nearest_O's_metals": "In at 2.12 Å (6 O), In at 2.15 Å (6 O), In at 2.41 Å (5 O)", "Bader_charge_e": 0.59}], "atoms_within_3.5_Å_of_the_moving_H_xyz": "H 0.00 0.00 0.00; O 0.85 -0.49 0.72; O -0.87 0.52 -0.74; O 1.43 1.23 -1.50; O -0.79 1.75 1.57; In 0.35 2.47 -0.03; O 0.30 -1.96 -1.53; O -1.58 -1.07 1.63; In -0.54 -2.43 0.36; In -2.46 0.73 0.58; In -0.04 -0.06 -2.67; In 0.31 0.26 2.66; In 2.67 -0.23 -0.32", "imaginary_wavenumber_cm⁻¹": 995, "over_the_lowest_site_eV": {"r²SCAN": 1.52, "HSE06": 1.54, "DD-PBE0": 1.56, "HISS": 1.75, "HSE06, relaxed": 1.52}, "prefactor_from_r²SCAN's_lowest_site_THz": {"100 °C": 1600.0, "200 °C": 730.0, "300 °C": 470.0, "400 °C": 360.0}, "share_of_the_network's_resistance_in_r²SCAN": {"100 °C": "13%", "400 °C": "14%"}}, {"step": "the proton turns on its O", "top": "a saddle", "sites": ["In2Ga"], "H_moves_Å": 2.47, "film's_change": {"furthest_move": "O by 0.66 Å", "move_over_0.5_Å": "2 O and 1 In", "bonds_broken": "1 In–O", "bonds_made": "2 In–O"}, "hydrogen": [{"nearest_O_Å": 0.964, "next_O_Å": 2.25, "between_those_O_Å": 2.91, "nearest_O's_metals": "Ga at 1.86 Å (5 O), In at 2.17 Å (6 O)", "Bader_charge_e": 0.58}], "atoms_within_3.5_Å_of_the_moving_H_xyz": "H 0.00 0.00 0.00; O -0.29 0.92 -0.04; O -1.29 -1.74 0.61; Ga 0.41 1.61 1.54; O 2.19 -0.68 -0.56; In -1.00 -1.71 -1.39; O -1.00 0.38 2.62; O -2.03 0.02 -2.03; In -1.73 2.10 -1.16; O 1.70 0.61 2.39; O 1.64 2.56 0.31; In 2.79 1.32 -1.02; O 0.45 -1.98 -2.74; In -2.54 -0.94 2.11", "imaginary_wavenumber_cm⁻¹": 637, "over_the_lowest_site_eV": {"r²SCAN": 1.32, "HSE06": 1.34, "DD-PBE0": 1.35, "HISS": 1.47, "HSE06, relaxed": 1.3}, "prefactor_from_r²SCAN's_lowest_site_THz": {"100 °C": 28.0, "200 °C": 31.0, "300 °C": 33.0, "400 °C": 36.0}, "share_of_the_network's_resistance_in_r²SCAN": {"100 °C": "4%", "400 °C": "2%"}, "sets_the_barrier_in": ["HSE06, relaxed"]}, {"step": "the proton turns on its O", "top": "a saddle", "sites": ["In3"], "H_moves_Å": 2.44, "film's_change": {"furthest_move": "O by 0.68 Å", "move_over_0.5_Å": "1 O"}, "hydrogen": [{"nearest_O_Å": 0.971, "next_O_Å": 2.27, "between_those_O_Å": 2.86, "nearest_O's_metals": "In at 2.13 Å (6 O), In at 2.22 Å (5 O), In at 2.54 Å (6 O)", "Bader_charge_e": 0.58}], "atoms_within_3.5_Å_of_the_moving_H_xyz": "H 0.00 0.00 0.00; O -0.85 0.28 -0.37; O 1.64 1.54 0.24; In -0.68 1.97 0.92; O -0.04 -2.14 0.84; In -0.78 -1.51 -1.67; O 0.02 0.66 2.47; O 0.98 -0.77 -2.60; In 2.22 0.60 2.07; O 2.96 -0.92 0.33; In -0.14 -1.46 2.78; In 1.89 -2.66 -0.29; O -1.58 0.15 -2.88; O -2.47 -2.26 -0.68", "imaginary_wavenumber_cm⁻¹": 541, "over_the_lowest_site_eV": {"r²SCAN": 1.29, "HSE06": 1.33, "DD-PBE0": 1.33, "HISS": 1.45, "HSE06, relaxed": 1.33}, "prefactor_from_r²SCAN's_lowest_site_THz": {"100 °C": 150.0, "200 °C": 160.0, "300 °C": 170.0, "400 °C": 190.0}, "share_of_the_network's_resistance_in_r²SCAN": {"100 °C": "1%", "400 °C": "1%"}, "sets_the_barrier_in": ["HSE06", "DD-PBE0"]}, {"step": "the proton moves to another O", "top": "a saddle", "sites": ["InGa2", "In4"], "H_moves_Å": 2.34, "film's_change": {"furthest_move": "In by 0.46 Å", "bonds_broken": "2 In–O", "bonds_made": "1 Ga–O"}, "hydrogen": [{"nearest_O_Å": 1.189, "next_O_Å": 1.27, "between_those_O_Å": 2.38, "nearest_O's_metals": "In at 2.15 Å (6 O), In at 2.16 Å (6 O), In at 2.17 Å (5 O)", "Bader_charge_e": 0.6}], "atoms_within_3.5_Å_of_the_moving_H_xyz": "H 0.00 0.00 0.00; O -0.08 1.16 -0.23; O -0.45 -1.18 -0.04; In -2.10 0.50 0.20; In 0.83 1.11 -2.20; Ga 0.39 -2.07 -1.56; O 1.62 -1.29 1.97; Ga 0.29 -0.35 2.92; O 0.86 1.37 2.48; In 2.88 -0.57 0.47; O -1.78 0.44 2.37; O 2.68 0.74 -1.20; O 0.45 -0.79 -2.90; Ga -1.07 -2.70 1.04; In 0.33 2.96 0.87; O -2.52 -0.24 -1.87; O 2.10 -2.28 -0.85; O -0.82 -1.91 2.76", "imaginary_wavenumber_cm⁻¹": 992, "over_the_lowest_site_eV": {"r²SCAN": 1.24, "HSE06": 1.27, "DD-PBE0": 1.28, "HISS": 1.4, "HSE06, relaxed": 1.28}, "prefactor_from_r²SCAN's_lowest_site_THz": {"100 °C": 120.0, "200 °C": 55.0, "300 °C": 35.0, "400 °C": 26.0}, "share_of_the_network's_resistance_in_r²SCAN": {"100 °C": "0%", "400 °C": "0%"}, "sets_the_barrier_in": ["HISS"]}], "long-range_barrier_eV": {"r²SCAN": 1.29, "HSE06": 1.32, "DD-PBE0": 1.33, "HISS": 1.4, "HSE06, relaxed": 1.3}, "its_range_across_methods": {"eV": 0.11, "percent_of_their_mean": 8}, "that_barrier_plus_the_lowest_site's_formation_energy_eV": {"r²SCAN": -0.25, "HSE06": -0.09, "DD-PBE0": 0.23, "HISS": 0.25, "HSE06, relaxed": -0.08}, "level_(+1/−1)_between_the_lowest_forms,_with_H⁻_alone_at_−1,_from_the_conduction_edge_eV": {"r²SCAN": 1.29, "HSE06": 1.1, "DD-PBE0": 0.78, "HISS": 0.71, "HSE06, relaxed": 1.06}, "that_level_with_the_lower_of_H⁻_and_a_hydroxyl_beside_two_trapped_electrons_eV": {"r²SCAN": 0.85, "HSE06": 0.6, "DD-PBE0": 0.28, "HISS": 0.24, "HSE06, relaxed": 0.56}, "methods_agree_on_that_one's_sign": true, "diffusivity": {"100 °C": {"log10_of_D_in_cm²/s": {"r²SCAN": -19.0, "HSE06": -17.9, "DD-PBE0": -17.9, "HISS": -18.9, "HSE06, relaxed": -17.8}, "range_in_decades": 1.2, "log10_of_D_at_the_edge": "the same", "proton's_over_deuteron's_in_r²SCAN": 1.2}, "200 °C": {"log10_of_D_in_cm²/s": {"r²SCAN": -15.1, "HSE06": -14.4, "DD-PBE0": -14.4, "HISS": -15.0, "HSE06, relaxed": -14.3}, "range_in_decades": 0.9, "log10_of_D_at_the_edge": "the same", "proton's_over_deuteron's_in_r²SCAN": 1.2}, "300 °C": {"log10_of_D_in_cm²/s": {"r²SCAN": -12.6, "HSE06": -12.1, "DD-PBE0": -12.1, "HISS": -12.6, "HSE06, relaxed": -12.0}, "range_in_decades": 0.7, "log10_of_D_at_the_edge": "the same", "proton's_over_deuteron's_in_r²SCAN": 1.2}, "400 °C": {"log10_of_D_in_cm²/s": {"r²SCAN": -10.9, "HSE06": -10.5, "DD-PBE0": -10.5, "HISS": -10.9, "HSE06, relaxed": -10.3}, "range_in_decades": 0.5, "log10_of_D_at_the_edge": "the same", "proton's_over_deuteron's_in_r²SCAN": 1.3}}, "Arrhenius_fit_of_D": {"activation_energy_eV": {"r²SCAN": 1.35, "HSE06": 1.23, "DD-PBE0": 1.23, "HISS": 1.33, "HSE06, relaxed": 1.23}, "log10_of_D0_in_cm²/s": {"r²SCAN": -0.8, "HSE06": -1.2, "DD-PBE0": -1.3, "HISS": -0.9, "HSE06, relaxed": -1.1}}, "notes": ["The defect was undone at 58 minima of charge +1, and the film gained under 0.05 eV at each.", "At 540 eV, 1 of the search's low minima became the same structure as another, which is counted once."], "run_times": ["rough r²SCAN relaxations of a search, in our DFT code, 5 runs (180 atoms): 35 to 52 s each on 8 vCPUs (AMD EPYC).", "rough r²SCAN searches for saddles, from guesses or nudged elastic bands, with their descents, in our DFT code, 133 runs (181 atoms): 22 to 143 s each on one H200.", "rough r²SCAN relaxations of a search, in our DFT code, 59 runs (180 atoms): 8 to 19 s each on one H200.", "rough r²SCAN nudged elastic bands with twice the images, and their saddles and descents, in our DFT code (181 atoms): 63 s on one H200.", "rough r²SCAN searches for saddles, from guesses or nudged elastic bands, with their descents, in our DFT code, 9 runs (181 atoms): 290 to 909 s each on 8 vCPUs (AMD EPYC, Intel Xeon).", "r²SCAN relaxation and single point, in our DFT code, 7 runs (181 atoms): 13 to 28 s each on one H200.", "single points in HSE06, DD-PBE0, HISS, with the search for lower states, in our DFT code, 15 runs (181 atoms): 39 to 66 s each on one H200.", "HSE06 relaxation and single point, in our DFT code, 7 runs (181 atoms): 23 to 34 s each on one H200.", "the whole cell's rough r²SCAN force constants, by finite differences, in our DFT code, 15 runs (181 atoms): 131 to 192 s each on one H200.", "r²SCAN saddle search and single point, in our DFT code, 8 runs (181 atoms): 13 to 23 s each on one H200.", "HSE06 saddle search and single point, in our DFT code, 8 runs (181 atoms): 31 to 58 s each on one H200.", "the molecule H₂ in each method, in our DFT code (2 atoms): 44 s on one H200.", "r²SCAN saddle search and single point, in our DFT code, 3 runs (181 atoms): 221 to 295 s each on 8 vCPUs (AMD EPYC).", "single points in HSE06, DD-PBE0, HISS, with the search for lower states, in our DFT code, 3 runs (181 atoms): 42 to 54 s each on one H100.", "HSE06 saddle search and single point, in our DFT code, 3 runs (181 atoms): 38 to 47 s each on one H100.", "the whole cell's rough r²SCAN force constants, by finite differences, in our DFT code, 3 runs (181 atoms): 151 to 164 s each on one H100."]}